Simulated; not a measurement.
{"formula": "TaNiRuIr", "space_group": "Pmmm", "property": "pair of antisites", "of": {"defect": "Ni and Ru on each other's sites", "charge": 0}, "method": {"name": "r²SCAN supercell, relaxed in a fixed cell", "program": "dft", "known_error": "It wasn't checked against measurement; in our tests larger cells changed it by up to 0.52 eV, and may change it by more where the two atoms aren't neighbours or leave their sites."}, "notes": ["Two nearby atoms of unlike elements, from among Ir, Ni, Ru and Ta, were exchanged in a supercell of 64 atoms that repeats every 10.6 Å, and all atoms were relaxed in the fixed cell.", "The values leave out spin–orbit coupling."], "values": {"energy_to_exchange_two_nearby_atoms_eV": 0.07}, "structure": {"cell": {"a": 3.69, "b": 3.831, "c": 3.916}, "sites": [["Ta", "1a", 0, 0, 0], ["Ni", "1g", 0, 0.5, 0.5], ["Ru", "1f", 0.5, 0.5, 0], ["Ir", "1d", 0.5, 0, 0.5]], "relaxed_in": "r²SCAN", "starting_structure": "a calculated one from the Alexandria database"}, "ground_state": {"method": "r²SCAN", "program": "dft", "energy_above_hull_meV_per_atom": 7, "magnetic_order": "none"}, "notes_on_the_results": {"notes": ["The cheapest pair is Ni–Ru (2.69 Å), whose exchange takes 0.07 eV.", "The mean distance to the atoms that were nearest to each site goes from 2.70 to 2.71 Å with Ru on Ni's site (4 Ta, 3 Ru, 1 Ni and 4 Ir) and from 2.70 to 2.69 Å with Ni on Ru's site (4 Ta, 1 Ru, 3 Ni and 4 Ir).", "A learned potential (PET-OMat) gave DFT its first guesses, and found no other low minimum by pushing the atoms around this pair, leaving aside any in which it goes back. Also relaxed: Ir–Ni (2.66 Å), 0.01 eV higher; Ir–Ru (2.74 Å), 0.04 eV higher. Further pairs were relaxed only with that potential, which puts Ni–Ta (2.74 Å), Ru–Ta (2.66 Å) and Ir–Ta (2.69 Å) higher, though it can misrank them."]}, "run_times": {"this_property": ["The learned potential PET-OMat, relaxations of a supercell with an antisite pair (64 atoms, 6 defect positions): 27 s on 16 vCPUs (Intel Xeon).", "r²SCAN relaxation in a fixed cell, 4 runs (64 atoms, 16 k-points): from 32 s (4 steps) to 64 s (5 steps) on 16 vCPUs, summing to 3.1 min.", "r²SCAN single point, 9 runs (64 atoms): from 66 s (16 k-points, spin-polarised) to 7.0 min (192 k-points) on 16 vCPUs, summing to 23 min.", "r²SCAN single point, 2 runs (4 atoms): 4 s (256 k-points) and 14 s (3,072 k-points) on 4 vCPUs (AMD EPYC).", "Together these used 7.2 vCPU-hours.", "Its runs, timed or not, include those on the perfect crystal."]}}